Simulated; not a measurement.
{"material": "amorphous In₃₆Zn₃₆Ge₂₈ oxide", "nominal_atomic_percent": {"Ge": 11.38, "In": 14.63, "O": 59.35, "Zn": 14.63}, "how_its_cells_were_made": "The learned potential PET-MAD-S 1.6 cooled 6 melts of about 96 atoms (starting temperature 3500 to 3900 K) at 76 to 86 K/ps, with its pressure corrected to DFT's, to 45% of their starting temperature, and then to 300 K in a few ps. VASP, in r²SCAN+rVV10 without spin, then relaxed each glass's atoms and volume at 0 K. Springs kept the hot anions from pairing. So fast a quench leaves more disorder than a real glass has, and the composition may really crystallise or unmix.", "cell": "Number 2 of 6. One cell's values scatter about the glass's.", "atoms_in_the_cell": {"Ge": 11, "In": 14, "O": 57, "Zn": 14}, "structure": {"method": "A learned potential's quench, last relaxed in r²SCAN+rVV10 by our DFT code.", "cubic_cell_side_angstrom": 10.563, "positions_angstrom": {"Ge": [[2.26, 2.73, 8.75], [1.8, 7.25, 8.24], [0.74, 9.19, 2.6], [10.44, 1.97, 0.45], [10.14, 0.09, 5.26], [2.67, 4.44, 2.69], [8.35, 5.62, 4.15], [6.25, 1.87, 8.53], [9.95, 2.59, 8.09], [3.74, 5.8, 5.2], [4.62, 1.31, 3.36]], "In": [[7.3, 7.51, 6.21], [4.96, 3.56, 0.06], [8.75, 10.12, 7.66], [5.38, 9.63, 1.17], [3.42, 7.21, 0.64], [1.74, 1.66, 4.19], [6.17, 4.15, 2.97], [2.53, 0.17, 0.62], [7.63, 4.98, 7.65], [2.24, 0.06, 7.44], [5.85, 10.34, 5.82], [0.06, 7.19, 5.51], [8.25, 8.88, 3.14], [5.03, 8.61, 8.54]], "O": [[10.4, 1.86, 4.95], [6.25, 1.95, 3.49], [7.23, 5.48, 5.58], [4.4, 10.4, 4.3], [9.44, 2.14, 1.87], [0.78, 3.64, 8.23], [3.88, 9.29, 10.3], [1.34, 2.91, 0.13], [9.32, 2.67, 9.78], [1.33, 8.07, 3.87], [1.43, 3.2, 2.81], [10.4, 0.95, 7.7], [2.38, 1.05, 9.31], [1.72, 6.68, 6.62], [3.68, 2.42, 4.37], [6.31, 3.66, 8.66], [6.84, 9.21, 7.3], [9.99, 9.17, 6.25], [6.59, 8.76, 4.45], [4.94, 5.47, 3.92], [10.01, 4.89, 1.24], [4.12, 9.75, 7.07], [4.33, 0.86, 1.69], [1.56, 10.47, 5.42], [1.67, 8.64, 1.05], [2.09, 5.71, 1.53], [7.31, 6.07, 2.77], [10.16, 5.47, 4.01], [4.09, 7.51, 5.27], [8.19, 3.76, 3.86], [4.14, 3.7, 2.04], [4.53, 8.07, 2.18], [8.16, 5.65, 9.64], [2.38, 5.18, 4.28], [8.3, 0.51, 5.64], [8.72, 3.26, 7.05], [0.26, 0.29, 0.36], [5.81, 1.7, 6.79], [1.82, 0.11, 2.66], [3.42, 7.03, 8.91], [9.93, 10.08, 3.57], [9.19, 8.89, 9.37], [2.68, 2.15, 7.08], [9.08, 6.63, 7.15], [3.34, 4.0, 9.29], [8.76, 7.41, 4.57], [9.88, 8.18, 1.91], [7.38, 10.26, 1.67], [7.58, 0.77, 8.95], [6.86, 3.36, 1.12], [1.4, 8.95, 8.45], [6.43, 8.54, 10.2], [4.15, 4.76, 6.53], [4.98, 5.73, 0.09], [6.06, 6.63, 7.97], [0.75, 6.5, 9.47], [5.12, 1.59, 9.82]], "Zn": [[8.45, 2.43, 5.26], [5.53, 7.3, 3.6], [4.26, 2.85, 6.25], [4.47, 5.41, 8.35], [0.12, 6.41, 2.24], [2.95, 9.0, 4.7], [8.4, 4.28, 0.41], [6.58, 6.61, 10.11], [0.96, 4.83, 10.51], [10.09, 3.7, 2.94], [7.57, 1.66, 1.98], [0.37, 9.03, 10.17], [7.89, 9.86, 10.37], [9.43, 6.97, 9.02]]}}, "density": {"method": "The volume that VASP's r²SCAN+rVV10 gave after the learned potential's quench.", "known_error": "It was 4% from the measured density (root mean square) in 45 oxide glasses and dense films.", "g_per_cm3": 5.97}, "thermal_conductivity": {"method": "Calculated by the harmonic theory of Allen and Feldman, in r²SCAN+rVV10 without spin, by our plane-wave PAW DFT code. That relaxed the cell's atoms again at its volume, to 0.003 eV/Å, and found its force constants by perturbation theory, at 500 eV and Γ. They were interpolated to 4×4×4 wavevectors, with the long-ranged forces of the Born charges. A mode's diffusivity sums its couplings to the others by the heat flux, and we gave that sum's delta function a Gaussian's standard deviation of 1.1 meV, which is four spacings of the lower half of the modes. The modes have Bose–Einstein statistics, and the structure is frozen at every temperature. Anharmonicity, the long free paths of sound waves, any electrons' heat and a film's interfaces are left out.", "known_error": "It usually reads low, and it failed its check on films. For about 55 bulk oxide glasses at room temperature, it gave a median 0.8 of the measured value, and 0.65 to 1.1 for eight in ten. About a quarter of those were measured as diffusivities, which we multiplied by our own heat capacities. For 19 oxide and nitride films the median was 0.8 too, but that range was 0.5 to 1.6, and it predicted the changes between one laboratory's films no better than assuming none. In–Zn and In–Ga–Zn oxides read 0.45 to 0.75, and no oxide of Hf or Zr could be checked. Other temperatures are nearly unchecked, and the cold values can be much lower still, as Si₃N₄'s was at 100 K.", "at_300_k_w_per_m_k": 0.758, "along_x_y_and_z_at_300_k_w_per_m_k": [0.755, 0.783, 0.735], "by_temperature_w_per_m_k": {"100 K": 0.437, "150 K": 0.569, "200 K": 0.657, "250 K": 0.717, "300 K": 0.758, "400 K": 0.808, "500 K": 0.835, "600 K": 0.851}}, "dielectric_response": {"method": "Perturbation theory in r²SCAN+rVV10 by our DFT code, on a shifted 2×2×2 mesh, with the ions' part from the harmonic modes at Γ. One soft mode can dominate that part in a cell.", "known_error": "These weren't themselves checked against measurements. In 356 oxide cells both constants were a median 2% above those of a method in VASP, whose static constant erred by about 25% against measured oxides. That one was 1.6 to 1.8 times too high for five of nine films with much La or Zr, and only 0.4 to 0.6 of the four highest measured constants, those of Nb₂O₅, SrTa₂O₆, LaLuO₃ and a bismuth borate.", "electronic_dielectric_constant": 4.02, "static_dielectric_constant": 13.9, "mean_born_charges_e": {"Ge": 3.41, "In": 3.28, "O": -2.01, "Zn": 2.21}}, "run_times": ["r²SCAN+rVV10 relaxation, perturbation theory with a field and Allen–Feldman sums in our DFT code (96 atoms): 576 s on 16 vCPUs (AMD EPYC)."]}